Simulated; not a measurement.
{"formula": "RaMoF5", "space_group": "P2_12_12_1", "property": "magnetic ground state among collinear orders", "method": {"name": "r²SCAN+U (U = 2.7 eV on Mo)", "program": "dft", "known_error": "On oxides and halides with a U in our tests, it told rightly whether a magnet has a net moment or is an antiferromagnet in 158 of 184, missed measured ordered moments by 0.3 μB on average, and gave an order to 10 of 11 that really have none."}, "notes": ["The moments are spins alone, and a site's is that within a sphere whose radius is about 0.4 of its atom's shortest bond. That holds only a third to three quarters of a 4d or 5d ion's spin.", "A label such as F1 counts that element's sites, in the structure's order.", "The values with spin–orbit coupling rest on a further run, with no atom moved and the spins started along c. All the others leave it out.", "Nearly all the compounds of Ra from which the hull is built are copies of like elements' compounds, so a missing competing phase is likelier than usual.", "The gap in r²SCAN+U may be too narrow, but a U on Mo or W can also open a gap in a crystal that is really a metal."], "caution": "Some of these results are doubtful; see the notes after them.", "values": {"magnetic_order": "antiferromagnetic", "kind_of_order_is_decided_in_this_method": false, "net_moment_μB_per_formula_unit": 0.0, "site_moments_μB": {"Mo": [1.69, -1.69], "F1": [0.05, -0.05], "F2": [0.04, -0.04], "F3": [0.03, -0.03], "F4": [0.03, -0.03], "F5": [0.03, -0.03]}, "with_spin_orbit": {"sizes_of_spin_moments_μB": {"Mo": 1.69}}, "without_it_on_the_same_k_points": {"sizes_of_spin_moments_μB": {"Mo": 1.69}}, "list_of_orders": [{"order": "spins opposed in none of the Mo–Mo pairs at 3.77 Å, all at 5.91 Å and 3/4 at 5.97 Å", "energy_meV_per_magnetic_atom": -0.1}, {"order": "the ground state's order (spins opposed in none of the Mo–Mo pairs at 3.77 Å, none at 5.91 Å and half at 5.97 Å)", "energy_meV_per_magnetic_atom": -0.1}, {"order": "parallel spins", "energy_meV_per_magnetic_atom": 0}, {"order": "spins opposed in half of the Mo–Mo pairs at 3.77 Å, half at 5.91 Å and half at 5.97 Å", "energy_meV_per_magnetic_atom": 0.3}, {"order": "spins opposed in all of the Mo–Mo pairs at 3.77 Å, all at 5.91 Å and half at 5.97 Å", "energy_meV_per_magnetic_atom": 1.3}]}, "structure": {"cell": {"a": 5.031, "b": 5.965, "c": 14.767}, "sites": [["Ra", "4a", 0.2316, 0.1612, 0.1586], ["Mo", "4a", 0.1752, 0.1456, 0.415], ["F", "4a", 0.0049, 0.3883, 0.4987], ["F", "4a", 0.0208, 0.8923, 0.4909], ["F", "4a", 0.1494, 0.6583, 0.1662], ["F", "4a", 0.1937, 0.0903, 0.8251], ["F", "4a", 0.1974, 0.599, 0.831]], "relaxed_in": "r²SCAN+U (U = 2.7 eV on Mo)", "starting_structure": "a guess, made by putting other elements into another crystal's structure, with its cell estimated from like compounds, by learned potentials and a fit to DFT's volumes"}, "ground_state": {"method": "r²SCAN+U", "program": "dft", "energy_above_hull_meV_per_atom": 0}, "notes_on_the_results": {"notes": ["By their coarse meshes of k-points, the list's energies can be several meV off.", "The crystal's relaxation moved far from the starting structure.", "The magnetic order is undecided, since the lowest states are too close to rank with confidence. One of them has a net moment of 3.0 μB per formula unit, and the values are for another. Spins are parallel out to 5.91 Å, and opposed in half of the Mo–Mo pairs at 5.97 Å and in all at 6.58 Å. The spins form (001) layers 2.5 to 4.9 Å apart, two up and two down.", "This is the lowest state found from 12 collinear starts. The list's distances and energies, per Mo, are from rougher runs with fewer k-points, on the structure relaxed from parallel spins. With the full k-points, and relaxed only where that promised a gain, this state lies 0.1 meV per Mo below parallel spins. Relaxing this order promised next to no gain, so its structure is the one to which the parallel start relaxed. The gap depends on the order: in r²SCAN+U and on the same k-points, another state, with a net moment of 3.0 μB per formula unit, has a gap that is 0.10 eV narrower. In the rougher runs, an opposed order at +1.3 meV per Mo has a gap in r²SCAN+U that is 0.29 eV wider than parallel spins'. The list leaves out further states, from +0.3 up."]}}